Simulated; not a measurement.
{"formula": "Rb2KCrH6", "space_group": "Fm-3m", "property": "effective masses", "method": {"name": "r²SCAN without spin–orbit coupling or phonons, as the bare bands' conductivity masses, averaged over each edge's carriers at 300 K", "program": "The DFT code and BoltzTraP2 26.3.1", "known_error": "We have no test on magnets or on bands as narrow as its holes', whose masses depend strongly on the functional, and whose real carriers often hop as small polarons."}, "notes": ["The distance to the next band is the least at one k-point, among the states within 0.1 eV of the edge.", "The masses are averaged over magnetic domains.", "Spin–orbit coupling splits a degenerate valence top, and in our tests on nine cubic crystals made the holes' density-of-states mass 1.8 times lighter.", "The moments are held in their order, which a real crystal may have lost at 300 K. Another order, even of nearly the same energy, can halve or double a heavy mass.", "Values are capped at 50 mₑ. A heavier mass is only rough, and the interpolation's noise can make it far too light.", "The remaining notes are on the crystal's structure and ground state.", "r²SCAN can choose the wrong magnetic order, or give one to a crystal that really has none."], "caution": "Some of these results are doubtful; see the notes after them.", "values": {"electron_mass_mₑ": 1.0, "electron_density_of_states_mass_mₑ": 2.1, "effective_density_of_conduction_states_at_300_K_per_cm3": 7.4e+19, "distance_to_the_next_conduction_band_of_its_spin_eV": 0.08, "hole_mass_mₑ": "over 50", "hole_density_of_states_mass_mₑ": "over 50", "distance_to_the_next_valence_band_of_its_spin_eV": 0.0}, "structure": {"cell": {"a": 8.662}, "sites": [["Rb", "8c", 0.25, 0.25, 0.25], ["K", "4a", 0, 0, 0], ["Cr", "4b", 0.5, 0.5, 0.5], ["H", "24e", 0.2981, 0, 0]], "relaxed_in": "r²SCAN", "starting_structure": "a calculated one from the Alexandria database"}, "ground_state": {"method": "r²SCAN", "program": "dft", "energy_above_hull_meV_per_atom": 0, "magnetic_order": "antiferromagnetic"}, "notes_on_the_results": {"notes": ["Holes: 230 mₑ in all directions. Their density-of-states mass, with all bands and valleys, is 57 mₑ. Two bands of one spin meet at the edge, to within 5 meV.", "The magnetic cell is twice as large as the crystal's primitive cell. That folds the bands, so the next band can be the same one, brought from another wavevector.", "A check of the slopes at some points suggests that the interpolation makes the holes about 9% too heavy.", "The remaining notes are on the crystal's structure and ground state.", "Without a U, the gap in r²SCAN of a compound with moments on an open d shell can be several times too narrow."]}, "run_times": {"this_property": ["r²SCAN single point with band energies, 6 runs (20 atoms, 108 k-points, spin-polarised): from 13 s (bands at 1 k-point) to 71 s (bands at 320 k-points) on 16 vCPUs, summing to 2.9 min.", "BoltzTraP2, band interpolation and Boltzmann transport (20 atoms, 12 bands, 234 irreducible k-points): 9 s on 4 vCPUs (AMD EPYC).", "Together these used 46 vCPU-minutes."]}}